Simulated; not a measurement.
{"title": "Diffusion of Fe through ordered Ti₂CN, by Ti vacancies", "series": ["Fe in conducting nitrides, on a metal's site", "Guests in ordered Ti₂CN, on the Ti site"], "method": "Plane-wave PAW DFT in our DFT code, in a neutral periodic cell of the ideal crystal, of fixed size, at 0 K, with no zero-point energy or spin–orbit coupling. The learned potential PET-OMat-S 1.0 proposed starting structures, and gives none of the values. r²SCAN relaxed them with quicker settings: a 2×2×2 k-mesh, a smearing of 0.2 eV, coarser grids, larger cores for a host's late metals, and plane waves that fade out around 390 eV. r²SCAN's energies are single points at those structures, on a 6×6×6 mesh (interpolated from a coarser one) with that cutoff at 510 eV and a search for lower electronic and magnetic states, and are extrapolated from a smearing of 0.1 eV to none. PBEsol, RPBE and optB86b-vdW gave single points on the coarse mesh, with spin only where r²SCAN has moments and with those structures stretched to each one's own lattice, and take r²SCAN's correction for the mesh.", "search": "The potential found 21 forms and tried 111 paths between them. r²SCAN then made 16 relaxations, screened the saddles that could matter by single points, and made 8 climbing-image elastic bands, from bent starts. No saddle's vibrations were calculated. The search allows one vacancy, within 5.4 Å of the guest, and at most one host atom on a wrong site, so it leaves out clusters of vacancies. This is diffusion through the perfect lattice, while in a real film grain boundaries are often much faster.", "definitions": "The migration barrier is the highest saddle of the lowest path found on which the guest can travel without end, over the defect's lowest form. The pair has to travel as a whole, so the vacancy must also get round the guest, or leave it and come back. A binding energy is positive where the two attract. The activation energies are the highest saddle over the lone guest on its site, with and without the cost of making the vacancy, and hold at low temperature while few guests are paired. But where a vacancy costs less than the binding energy, most guests on these sites are paired in equilibrium, so the one with equilibrium vacancies counts from the pair, and equals the migration barrier. Clusters aren't allowed for. A guest that prefers another sort of site has to pay that difference too. A removed host atom joins its own pure element (hexagonal close-packed Ti; diamond; N₂ gas), so energies for different sites aren't for one equilibrium. A relaxation volume is by how much the defect would swell the crystal at a fixed shape (which the bulk modulus also assumes), and directions are on the conventional cell's three axes.", "known_errors": "Against measurements, the main method's activation energies with equilibrium vacancies, taken at a pure element's chemical potential or midway between the two and not at these records' narrower limits, were 51% off on average (2.25 eV, and at worst 101% too high, for Mo in MoSi₂) for 10 cases in TiC, ZrC, NbC, NiAl, MoSi₂, TiSi₂, CoSi₂ and TiN, and 9 were too high. That misses our mark for the values. The other functionals erred alike. The cell's size and the search's limits explain a part. The rest, which wasn't tested, is probably that real samples are off stoichiometry, and diffuse by clusters of defects or along boundaries. So diffusion in a real film may be many decades faster. The barrier wasn't checked apart from the other terms. In tests, a final mesh 1.6 times as dense moved 9 barriers by 0.01 eV on average (0.4% of their size, and 0.03 eV at most), and 21 vacancies' formation energies by 0.03 eV on average (1.4% of their size, and 0.13 eV at most). Cells of twice the size moved 14 barriers by 0.09 eV on average (3.0% of their size, and 0.39 eV at most), and 12 vacancies' formation energies by 0.07 eV on average (2.3% of their size, and 0.29 eV at most). VASP in our DFT code's place moved 7 barriers by 0.01 eV on average (0.3% of their size, and 0.02 eV at most), and 4 vacancies' formation energies by 0.01 eV on average (0.3% of their size, and 0.02 eV at most). The search can miss a lower path or form. Of 53 routes that a test searched again, twice as hard and with other potentials, 4 ended with a saddle or a resting form over 0.1 eV lower, and 2 with one that much higher, by up to 23% of the barrier. Binding energies are less sure in proportion. The denser mesh moved 7 of them by 0.03 eV on average (9% of their size, and 0.06 eV at most), and the larger cells moved 10 by 0.04 eV (10%, and 0.14 eV at most).", "host": {"name": "ordered Ti₂CN", "structure": "rock salt with C and N in the γ-LiFeO₂ order, as a model of the random alloy", "space_group": "I4_1/amd (141)", "r²SCAN lattice constants, Å": [4.272, 4.272, 8.582], "r²SCAN bulk modulus, GPa": 280, "supercell": "128 sites, at least 12.08 Å from their images", "formation energy, eV per atom": {"r²SCAN": -1.54, "PBEsol": -1.47, "RPBE": -1.24, "optB86b-vdW": -1.49}, "r²SCAN mean Bader charges, e": {"Ti": 1.83, "C": -1.9, "N": -1.76}}, "values": {"migration barrier, eV": {"r²SCAN": 3.78, "PBEsol": 3.69, "RPBE": 3.37, "optB86b-vdW": 3.61}, "vacancy's formation energy, eV": {"against pure Ti": {"r²SCAN": 5.65, "PBEsol": 6.03, "RPBE": 5.2, "optB86b-vdW": 5.8}}, "activation energy with equilibrium vacancies, eV": {"against pure Ti": {"r²SCAN": 9.39, "PBEsol": 9.54, "RPBE": 8.43, "optB86b-vdW": 9.24}}, "binding energy of the lowest pair, eV": {"r²SCAN": 0.04, "PBEsol": 0.18, "RPBE": 0.14, "optB86b-vdW": 0.16}, "activation energy at a fixed concentration of vacancies, eV": {"r²SCAN": 3.74, "PBEsol": 3.51, "RPBE": 3.23, "optB86b-vdW": 3.44}, "r²SCAN binding energy of a pair 5.24 Å apart, partly with the quicker settings, eV": -0.04, "the path's highest hop that moves the guest": {"in which": "the guest moves 2.73 Å", "its top over the lowest pair, eV": {"r²SCAN": 2.18, "PBEsol": 2.36, "RPBE": 2.03, "optB86b-vdW": 2.26}}, "directions": "That barrier is for travel in all three dimensions.", "agreement": "r²SCAN, PBEsol, RPBE and optB86b-vdW put the migration barrier from 3.37 to 3.78 eV, a spread of 11% of r²SCAN's value."}, "rates": {"about": "Each is log₁₀ of a rate in s⁻¹, as ν exp(−E/kT) with that functional's energy. ν is 6.6 THz, the frequency in a sine-shaped well of the limiting hop's r²SCAN height, length and mass. That leaves out the entropy and the number of equivalent hops, which can add two or more decades, and an error of 0.1 eV is 0.75 decades at 400 °C.", "one pair's passages over the highest saddle": {"100 °C": {"r²SCAN": -38.3, "PBEsol": -37.1, "RPBE": -32.7, "optB86b-vdW": -35.9}, "400 °C": {"r²SCAN": -15.5, "PBEsol": -14.8, "RPBE": -12.4, "optB86b-vdW": -14.2}, "800 °C": {"r²SCAN": -4.9, "PBEsol": -4.5, "RPBE": -3.0, "optB86b-vdW": -4.1}}}, "the lowest form, in r²SCAN": {"form": "The guest is on a site of Ti, 0.04 Å from its centre. Empty site: Ti (4.2 Å from the guest).", "guest's nearest atoms' distances, Å": {"C": [1.96, 2.11, 2.11], "N": [2.2, 2.22, 2.22]}, "guest's Bader charge, e": 1.21, "guest's Bader volume, Å³": 8.4, "guest's moment, μB": 2.91, "relaxation volume, Å³": -2.7, "atoms around the guest (x y z from it, Å)": "C 0.00 0.00 1.96; C 0.00 -2.11 -0.05; C 0.00 2.11 -0.05; N 0.00 0.00 -2.20; N -2.22 0.00 -0.07; N 2.22 0.00 -0.07; Ti 0.00 -2.09 2.10; Ti 0.00 2.09 2.10; Ti -2.13 -2.09 -0.07; Ti 2.13 -2.09 -0.07; Ti 2.13 2.09 -0.07; Ti -2.13 2.09 -0.07; Ti -2.13 0.00 2.15; Ti 2.13 0.00 2.15; Ti 0.00 -2.11 -2.17; Ti 0.00 2.11 -2.17; Ti 2.13 0.00 -2.22; Ti -2.13 0.00 -2.22"}, "the highest saddle, in r²SCAN": {"on a hop in which": "an atom of Ti moves 2.88 Å", "that atom's nearest atoms' distances, Å": {"N": [1.84, 2.27], "C": [1.95, 2.05]}, "guest's nearest atoms' distances, Å": {"C": [1.98, 2.04, 2.22], "N": [1.99, 2.33], "Ti": [2.48]}, "guest's Bader charge, e": 0.97, "guest's Bader volume, Å³": 8.9, "guest's moment, μB": 2.68, "relaxation volume, Å³": 4.1, "guest's moment in the other methods, μB": {"PBEsol": 1.26, "RPBE": 1.64, "optB86b-vdW": 1.34}, "atoms around the guest (x y z from it, Å)": "C 0.27 -0.10 1.96; N -1.97 -0.12 -0.22; C 0.28 2.01 -0.21; C 0.27 -2.18 -0.29; N 0.28 -0.22 -2.30; Ti 1.90 -1.20 -1.05; N 2.63 0.12 0.00; Ti -1.88 -0.12 1.96; Ti -1.88 2.03 -0.24; Ti 0.28 2.02 1.91; Ti 0.35 -2.21 1.85; Ti -1.86 -2.24 -0.25; Ti 0.34 1.90 -2.30; Ti -1.85 -0.14 -2.37; Ti 2.44 -0.12 1.97; Ti 2.43 2.05 -0.25; N -1.88 2.02 1.93; Ti 0.17 -2.36 -2.50; N -1.85 -2.24 1.92"}, "path": {"about": "Energies here are r²SCAN's with the quicker settings, over form A, which is the lowest with the final ones. These hops can be repeated without end, and each round advances the guest by 2.15 Å along [0 0 1] on average.", "forms": {"A": {"energy, eV": 0.0, "form": "The guest is on a site of Ti, 0.04 Å from its centre. Empty site: Ti (4.2 Å from the guest)."}, "B": {"energy, eV": 0.03, "form": "The guest is on a site of Ti, 0.23 Å from its centre. Empty site: Ti (2.8 Å from the guest)."}, "C": {"energy, eV": 0.15, "form": "The guest is on a site of Ti, 0.17 Å from its centre. Empty site: Ti (2.9 Å from the guest)."}, "D": {"energy, eV": 0.21, "form": "The guest is on a site of Ti, 0.13 Å from its centre. Empty site: Ti (3.0 Å from the guest)."}}, "hops": [{"from": "B", "to": "C", "in which": "an atom of Ti moves 2.87 Å", "top, eV": 3.34}, {"from": "C", "to": "D", "in which": "an atom of Ti moves 2.88 Å", "top, eV": 3.75}, {"from": "D", "to": "D", "in which": "the guest moves 2.91 Å", "top, eV": 1.92}, {"from": "D", "to": "C", "in which": "an atom of Ti moves 2.88 Å", "top, eV": 3.75}, {"from": "C", "to": "C", "in which": "the guest moves 2.73 Å", "top, eV": 2.15}, {"from": "C", "to": "B", "in which": "an atom of Ti moves 2.87 Å", "top, eV": 3.34}]}, "run_times": ["r²SCAN relaxation of the perfect supercell, in our DFT code (128 atoms): 63 s on 16 vCPUs (AMD EPYC).", "r²SCAN single points at the full cutoff, on the fine mesh with a search for lower electronic states, and on the coarse mesh, in our DFT code, 2 runs (127 to 128 atoms): 909 to 1,407 s each on 16 vCPUs (AMD EPYC).", "single points in PBEsol, RPBE, optB86b-vdW, in our DFT code, 2 runs (127 to 128 atoms): 143 to 156 s each on 8 vCPUs (AMD EPYC).", "relaxations of a reference crystal or molecule in each functional, in our DFT code, 10 runs (2 to 8 atoms): 5 to 119 s each on 8 vCPUs (AMD EPYC).", "a search for forms and paths with the learned potential PET-OMat-S 1.0, which only proposes structures (127 atoms): 800 s on 8 vCPUs (Intel Xeon).", "a stretch of the search for the lowest path, which is many r²SCAN relaxations and elastic bands, in our DFT code (127 atoms): 460 s on one H100.", "r²SCAN single points at the full cutoff, on the fine mesh with a search for lower electronic states, and on the coarse mesh, in our DFT code, 7 runs (127 to 128 atoms): 33 to 44 s each on one H100.", "single points in PBEsol, RPBE, optB86b-vdW, in our DFT code, 2 runs (127 to 128 atoms): 35 to 152 s each on one H100.", "a search for single sites' forms with the learned potential PET-OMat-S 1.0, which only proposes structures, 2 runs (127 to 128 atoms): 52 to 212 s each on 4 vCPUs (Intel Xeon).", "r²SCAN relaxations of one site, in our DFT code, 2 runs (127 to 128 atoms): 420 to 672 s each on 8 vCPUs (AMD EPYC, AMD EPYC 9755)."]}